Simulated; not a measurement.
{"formula": "Rb2Pd3S4", "space_group": "Fmmm", "property": "electronic permittivity and Born charges", "method": {"name": "HSE06 perturbation theory, with the ions held, on the structure from r²SCAN", "program": "dft", "known_error": "In our tests of HSE06 on 19 crystals without moments, the electronic permittivity was typically 2% from the measured one, and at worst 35% too low."}, "notes": ["The indices and the reflectance, at normal incidence, hold well below the gap and above the vibrations, and the polarisability is by Clausius and Mossotti's relation. A single permittivity is a mean over directions, and the single index and the reflectance follow from the mean electronic permittivity. The principal indices are listed lowest first, and the birefringence is their spread.", "Tensors have x along a and y in the plane of a and b, and a Born tensor is that of the atom at its site's listed position, with a row for each direction of the field. An element's sites are numbered in the structure's order.", "The structure's stability wasn't tested in HSE06.", "The remaining notes are on the crystal's structure and ground state.", "The gap in r²SCAN is typically 20 to 30% too narrow, by our tests."], "caution": "Some of these results are doubtful; see the notes after them.", "structure": {"cell": {"a": 6.27, "b": 10.602, "c": 13.542}, "sites": [["Rb", "8i", 0, 0, 0.3412], ["Pd", "4a", 0, 0, 0], ["Pd", "8e", 0.25, 0.25, 0], ["S", "16m", 0, 0.168, 0.1135]], "relaxed_in": "r²SCAN", "starting_structure": "a calculated one from the Materials Project"}, "values": {"electronic_permittivity": 5.47, "refractive_index": 2.34, "principal_refractive_indices": [2.011, 2.486, 2.487], "birefringence": 0.476, "reflectance_below_the_gap": 0.161, "electronic_polarisability_Å3_per_formula_unit": 32.1, "electronic_permittivity_tensor": [[6.18, 0, 0], [0, 6.19, 0], [0, 0, 4.05]], "born_charges_e": [{"site": "Rb", "mean": 1.44, "tensor": [[1.37, 0, 0], [0, 1.56, 0], [0, 0, 1.38]]}, {"site": "Pd1", "mean": 0.59, "tensor": [[-0.27, 0, 0], [0, 1.59, 0], [0, 0, 0.43]]}, {"site": "Pd2", "mean": 0.61, "tensor": [[1.19, 0.9, 0], [0.94, 0.16, 0], [0, 0, 0.46]]}, {"site": "S", "mean": -1.17, "tensor": [[-1.21, 0, 0], [0, -1.26, 0.12], [0, 0.05, -1.03]]}]}, "ground_state": {"method": "r²SCAN", "program": "dft", "energy_above_hull_meV_per_atom": 0, "magnetic_order": "none"}, "notes_on_the_results": {"notes": ["Where the gap without exact exchange is narrow or closed, as it is here, HSE06's electronic permittivity can be far off."]}, "run_times": {"this_property": ["HSE06 single point (9 atoms, 32 k-points): 13 s on 16 vCPUs (AMD EPYC).", "HSE06 DFPT permittivity and Born charges with their ground state (9 atoms, 32 k-points, further k-points of its own for the field's response): 61 s on 16 vCPUs (AMD EPYC).", "Together these used 20 vCPU-minutes."]}}